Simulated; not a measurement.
{"formula": "CaSc2S4", "space_group": "Pnma", "property": "point defect", "of": {"defect": "Sc on Ca's site"}, "method": {"name": "DD-RSH-CAM supercell at one k-point, with the atoms held where r²SCAN left them after a search in PBEsol, and corrected for its size", "program": "VASP 6.6.1, with our DFT code for the band gap and the permittivities, and pydefect 0.10.1 for the correction"}, "notes": ["Charges from +1 to −1 were calculated, in a supercell of 84 atoms whose images lie 11.2 Å apart. There, at one mean-value k-point, away from Γ, VASP relaxed eleven defect structures with PBEsol, and then, with r²SCAN, the best at each charge that the defect held. A relaxation stops, often at its first step in the second functional, once it is predicted to gain under 4 meV more in the first or 8 meV in the second, and that gain is counted. One that runs out of steps may have up to 50 meV left. The size correction (after Kumagai and Oba) uses a static permittivity of 17.9 to 20.0 by axis.", "VASP then ran DD-RSH-CAM on four of the defect's structures and on the perfect cell, with the atoms held. Those are the states that were stable in r²SCAN or might become so, with any other spin that lay lowest in PBEsol but that neither of the two could hold, and the hybrid hasn't tested any other charge. The valence-band top is the perfect cell's highest level, moved by r²SCAN's step from its k-point to the true top, and the gap of 2.7 eV is DD-RSH-CAM's by our DFT code. DD-RSH-CAM's share of exact exchange falls from 100% at short range to 15% at long range, which is the inverse of the crystal's electronic permittivity, and is half way between at 0.4 Å.", "Only the nearest neighbours are listed, so longer bonds may be left out.", "The remaining notes are on the crystal's structure and ground state.", "The gap in r²SCAN is typically 20 to 30% too narrow, by our tests."], "caution": "Some of these results are doubtful; see the notes after them.", "values": {"host_band_gap_eV": 2.67, "stable_charges": [1, 0], "transition_levels": [{"charges": "+1/0", "above_valence_band_eV": 2.37, "below_conduction_band_eV": 0.3}]}, "structure": {"cell": {"a": 11.541, "b": 3.735, "c": 13.491}, "sites": [["Ca", "4c", 0.2399, 0.25, 0.1668], ["Sc", "4c", 0.0574, 0.25, 0.3879], ["Sc", "4c", 0.0857, 0.25, 0.9033], ["S", "4c", 0.0916, 0.25, 0.5748], ["S", "4c", 0.298, 0.25, 0.831], ["S", "4c", 0.3747, 0.25, 0.533], ["S", "4c", 0.4668, 0.25, 0.285]], "relaxed_in": "r²SCAN", "starting_structure": "a measured one from the Crystallography Open Database"}, "ground_state": {"method": "r²SCAN", "program": "our DFT code", "energy_above_hull_meV_per_atom": 0, "magnetic_order": "none"}, "notes_on_the_results": {"notes": ["As the Fermi level rises through the gap, the defect's charge goes from +1 to 0. (+1/0) lies 2.37 eV above the valence-band top and 0.30 eV below the conduction-band bottom. No negative state was found to be stable in the gap (though the crossing (0/−1) lies only 0.28 eV inside the conduction band).", "Counting from the valence-band top, the study from r²SCAN's energies, in HSE06's gap of 2.3 eV, has (+1/0) at 1.94 eV. That puts (+1/0) 0.33 eV below HSE06's conduction-band bottom.", "At a charge of +1, it has 8 S at 2.73 to 3.26 Å, where Ca had 8 S at 2.91 to 3.22 Å. At a charge of 0, with one unpaired electron and 71% of the atoms' spin on one Sc, it has 8 S at 2.73 to 3.33 Å, where Ca had 8 S at 2.91 to 3.22 Å.", "Where Sc has a partly filled d or f shell, its levels are less sure, since its structures and spins come from semilocal functionals, and a hybrid too can misplace such a shell. At a charge of −1 the extra electrons spread widely from each of the search's usual starting structures that settled in PBEsol, whose conduction band lies too low. So four distorted starting structures were relaxed again at a k-point where that band lies 0.36 eV higher. None gave a settled structure with those electrons localised in the gap. A DX centre isn't ruled out."], "on_the_method": {"known_error": "This sort of defect wasn't checked systematically, but donors' levels deeper than 0.1 eV were 0.4 eV from measured ones on average, and anion vacancies' 0.2 eV."}}, "run_times": {"this_property": ["Our DFT code, r²SCAN DFPT permittivity and Born charges with their ground state (28 atoms, 24 k-points, further k-points of its own for the field's response): 79 s on 16 vCPUs (AMD EPYC).", "Our DFT code, RPA@r²SCAN dielectric matrix at one q-point with its ground state (28 atoms, 3 k-points, 2,426 empty bands, 100 eV screening cutoff): 5.0 min on 16 vCPUs (Intel Xeon).", "Our DFT code, DD-RSH-CAM single point (28 atoms, 24 k-points): 3.1 min on 32 vCPUs (AMD EPYC).", "Our DFT code, DD-RSH-CAM's screened stand-in single point with band energies (28 atoms, 24 k-points, bands at 2 k-points): 4.2 min on 32 vCPUs (AMD EPYC).", "Our DFT code, r²SCAN single point (28 atoms, 20 k-points): 19 s on 4 vCPUs (Intel Xeon 6975P-C).", "Our DFT code, HSE06 single point with band energies (28 atoms, 24 k-points, bands at 2 k-points): 3.5 min on 32 vCPUs (AMD EPYC).", "Our DFT code, r²SCAN single point with band energies (28 atoms, 48 k-points, bands at 4 k-points): 11 s on 16 vCPUs (AMD EPYC).", "Our DFT code, r²SCAN DFPT Γ-point phonons, permittivity and Born charges with their ground state (28 atoms, 24 k-points, further k-points of its own for the field's response): 3.0 min on 16 vCPUs (AMD EPYC).", "pydefect, finite-size charge corrections, 20 runs: 2 to 5 s each on 4 vCPUs, summing to 52 s.", "Its runs, timed or not, include those on the perfect crystal, and the semilocal search for the defect's structures."]}}